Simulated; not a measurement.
{"material": "amorphous SiO₂/largely crystalline HfO₂ with an oxide layer of 75% Be and 25% Li", "family": "dipole layers between amorphous silica and largely crystalline hafnia", "design": {"dopant": "Li", "codopant": "Be", "share": 75}, "added_cations_1e14_per_cm2": {"Be": 5.44, "Li": 1.81}, "method": "Learned potentials made this structure. NEP89 quenched the two films, and PET-MAD relaxed them, and then, with every mass set to 25 u, melted the middle of the stack at 5000 K, held it at 3200 K for 4.5 ps, cooled it to 1400 K in 9 ps and then to 100 K, and relaxed it. r²SCAN at 500 eV (PAW, Γ point, dipole correction) then relaxed it for up to 12 steps, towards 0.12 eV/Å. Atoms tagged 0 stayed where the potentials put them, and those tagged 2 moved as one body. The undoped stacks' and crystalline oxides' values were calculated beforehand in the DFT code, with the same PAW files. A threshold shift is the vacuum step of a blank, which is the same stack with a layer of HfO₂, less this stack's.", "check_against_measurements": "This method missed its check: for six elements, differences between mean shifts were 0.32 V off, where 0.25 was allowed and predicting no change gives 0.44. That supports a large change's direction, and not its size. The other quantities are unchecked. No measured shift was compared for Be. No measured shift was compared for Li.", "limits": "There is no silicon channel, gate metal or fixed charge, and the layer was put at the interface by hand. The potentials have no explicit long-range electrostatics. PET-MAD's energies favour large dipoles more than r²SCAN's do, so it probably exaggerates differences between layers. The slab's free faces can set its gap. The melt's height is fixed by an assumed volume for each oxide, which the added thickness mostly repeats.", "note": "This is one small glass. Its step scatters from glass to glass by 0.6 to 1.2 V, depending on the layer, so only the mean of many is a prediction. A state's shares are as the DFT code divides it among the atoms, and another division would give other shares.", "zero_of_the_shifts": "The blank only adds HfO₂ to HfO₂, which should shift nothing, yet its vacuum step lies 0.26 ± 0.05 V from that of the stack with no layer, for an unknown cause. So the zero of these shifts is unsure by about that much, and those from the blank were mostly more negative than the measured ones. This layer's mean shift is negative from the blank and positive from the stack with no layer, so the calculation doesn't show which way it moves a threshold.", "threshold_shift_of_all_cells_V": {"mean": -0.21, "standard_error": 0.079, "cells": 128, "mean_from_the_stack_with_no_layer": 0.055}, "r2SCAN": {"vacuum_step_hafnia_less_silica_eV": -1.946, "slab_gap_eV": 3.963, "highest_filled_state_shares": {"O": 0.94, "Si": 0.04, "Hf": 0.0, "Be": 0.0, "Li": 0.02}, "lowest_empty_state_shares": {"O": 0.39, "Si": 0.0, "Hf": 0.61, "Be": 0.0, "Li": 0.0}, "threshold_shift_V": 0.116, "largest_force_left_eV_per_angstrom": 0.069, "dopants": {"Be": {"effective_coordination_number": 3.32, "oxygen_bond_angstrom": 1.585, "share_of_its_oxygens_on_Si": 0.47, "share_of_its_oxygens_on_Hf": 0.74}, "Li": {"effective_coordination_number": 2.53, "oxygen_bond_angstrom": 2.033, "share_of_its_oxygens_on_Si": 0.8, "share_of_its_oxygens_on_Hf": 0.2}}, "Si_O_Si_bridges": 41, "oxygens_on_one_Si": 14, "O_O_bonds": 0}, "structure_from_the_learned_potentials": {"cell_angstrom": [10.5, 10.5, 27.0], "elements": "O O Si O O Si O O O O Si Si O Si O O Si Si Si O Si O O O Si Si O O O O Si Si O O O O Si O O O O O Si O Si Si O Si O O O O Si O O O O O O O O Si O Si Si Si O O Si O O O O O Hf O O O O O O Hf Hf Hf Hf O Hf Hf O O O O O O O Hf O Hf O O O O O O Hf O Hf Hf O O Hf O Hf O O O O O Hf Hf Hf O O Hf O O O Hf O O O Hf Hf O O Hf O O O O Hf Hf O O Be O O Be O Li Be O Li O Be O O Be Be", "tags": "100111001101111001110010100101000110100000010100001100010110011111110101211221212111122111112222212112211222112221221111111122221112212212112222111111111111111", "positions_angstrom": [[0.238, 5.586, 11.098], [4.109, 6.675, 7.231], [1.584, 4.051, 7.754], [10.118, 1.852, 14.015], [6.47, 4.491, 11.192], [1.07, 6.968, 11.317], [2.352, 7.379, 5.478], [8.678, 5.124, 7.371], [3.073, 2.235, 9.694], [9.043, 3.847, 9.522], [1.629, 8.667, 6.198], [7.291, 4.767, 12.576], [7.9, 8.584, 12.03], [1.966, 8.845, 9.312], [6.34, 0.074, 12.01], [1.655, 8.47, 7.825], [7.398, 9.168, 8.287], [4.726, 10.381, 11.92], [9.776, 0.532, 13.091], [5.462, 7.428, 14.714], [3.836, 0.393, 6.056], [2.869, 3.189, 7.286], [4.302, 8.794, 12.074], [0.127, 3.354, 7.59], [3.928, 7.607, 11.031], [7.943, 5.652, 6.007], [7.91, 9.407, 5.187], [0.832, 8.137, 10.219], [6.96, 10.434, 7.367], [3.452, 8.294, 9.645], [5.672, 6.67, 7.651], [6.789, 10.482, 5.746], [5.194, 10.15, 5.506], [2.037, 10.449, 9.412], [3.978, 0.688, 13.105], [5.534, 3.272, 6.412], [7.72, 10.069, 11.336], [0.074, 8.82, 5.71], [6.182, 8.06, 8.346], [6.534, 6.389, 6.32], [7.602, 4.289, 5.135], [2.514, 9.981, 5.804], [3.943, 3.288, 6.057], [4.467, 0.272, 10.358], [9.007, 8.393, 5.913], [4.032, 6.637, 15.04], [3.984, 0.674, 7.662], [2.973, 6.073, 6.225], [8.116, 2.613, 7.038], [3.692, 1.853, 5.302], [0.686, 7.623, 12.74], [1.71, 4.348, 9.334], [9.042, 3.619, 7.886], [3.614, 4.779, 5.403], [7.008, 1.477, 5.102], [5.269, 6.738, 10.81], [8.846, 6.849, 5.36], [2.663, 6.648, 11.378], [6.585, 4.173, 13.85], [8.65, 8.45, 7.511], [5.913, 5.393, 8.619], [3.43, 0.784, 9.213], [8.883, 0.643, 11.713], [9.234, 5.007, 10.666], [2.674, 3.617, 10.432], [5.439, 5.222, 10.197], [8.392, 6.348, 10.377], [4.061, 4.463, 10.346], [7.038, 2.917, 5.872], [7.71, 9.762, 9.749], [1.665, 5.462, 6.976], [2.025, 3.334, 11.849], [0.514, 5.777, 21.892], [8.831, 9.974, 13.963], [3.114, 4.11, 17.418], [8.154, 7.518, 19.883], [5.434, 0.523, 20.078], [4.239, 5.667, 18.277], [8.199, 2.266, 21.837], [1.595, 9.376, 17.945], [0.509, 2.277, 21.897], [5.269, 8.906, 16.454], [2.37, 7.495, 17.899], [7.48, 8.129, 14.124], [0.162, 5.414, 16.496], [0.507, 9.28, 21.898], [6.907, 4.017, 21.465], [8.026, 7.639, 17.712], [0.478, 7.404, 17.041], [9.306, 9.255, 18.218], [6.808, 9.469, 17.697], [6.857, 2.166, 17.442], [8.155, 4.015, 19.879], [8.199, 9.263, 21.843], [5.434, 4.022, 20.075], [1.656, 7.528, 21.469], [0.184, 0.525, 20.081], [2.949, 0.426, 17.611], [2.904, 7.534, 19.882], [3.697, 2.288, 18.125], [1.236, 0.776, 16.469], [8.154, 0.514, 19.885], [5.434, 7.526, 20.077], [9.403, 2.222, 18.2], [6.096, 3.069, 15.41], [0.182, 7.527, 20.082], [4.318, 2.273, 20.364], [6.905, 7.518, 21.468], [6.167, 7.118, 17.25], [7.224, 1.662, 14.803], [1.654, 0.527, 21.472], [8.204, 5.762, 21.838], [9.57, 2.272, 20.366], [4.012, 10.486, 15.915], [5.758, 2.271, 21.892], [2.95, 9.279, 21.842], [4.284, 2.428, 15.23], [8.583, 7.769, 15.753], [8.04, 3.849, 17.816], [0.156, 9.365, 16.477], [10.34, 2.171, 15.975], [1.735, 5.535, 17.864], [9.213, 3.914, 16.172], [7.957, 0.578, 17.856], [2.905, 4.026, 19.879], [2.955, 5.778, 21.833], [2.952, 2.281, 21.84], [9.572, 5.772, 20.366], [8.804, 4.312, 12.114], [6.605, 9.657, 15.059], [6.441, 4.566, 16.923], [9.568, 9.274, 20.369], [6.903, 0.518, 21.469], [1.336, 3.564, 16.429], [5.761, 5.771, 21.889], [4.322, 5.774, 20.36], [9.02, 5.772, 18.084], [0.184, 4.022, 20.081], [2.864, 6.663, 14.012], [4.123, 9.294, 18.229], [1.659, 4.025, 21.467], [4.317, 9.275, 20.367], [5.757, 9.271, 21.895], [2.905, 0.532, 19.885], [0.892, 9.04, 13.359], [0.728, 10.416, 12.741], [1.033, 8.682, 14.838], [5.406, 5.732, 17.157], [7.436, 6.399, 12.864], [0.772, 4.377, 12.824], [7.822, 7.134, 11.508], [4.265, 5.223, 15.869], [2.144, 1.518, 12.464], [9.118, 0.419, 16.221], [4.115, 1.011, 14.66], [3.557, 7.648, 16.298], [0.497, 5.796, 14.675], [7.773, 0.274, 14.894], [1.33, 7.03, 14.171]]}, "structure_after_r2SCAN": {"cell_angstrom": [10.5, 10.5, 27.0], "elements": "O O Si O O Si O O O O Si Si O Si O O Si Si Si O Si O O O Si Si O O O O Si Si O O O O Si O O O O O Si O Si Si O Si O O O O Si O O O O O O O O Si O Si Si Si O O Si O O O O O Hf O O O O O O Hf Hf Hf Hf O Hf Hf O O O O O O O Hf O Hf O O O O O O Hf O Hf Hf O O Hf O Hf O O O O O Hf Hf Hf O O Hf O O O Hf O O O Hf Hf O O Hf O O O O Hf Hf O O Be O O Be O Li Be O Li O Be O O Be Be", "tags": "100111001101111001110010100101000110100000010100001100010110011111110101211221212111122111112222212112211222112221221111111122221112212212112222111111111111111", "positions_angstrom": [[0.269, 5.474, 11.013], [4.109, 6.675, 7.231], [1.584, 4.051, 7.754], [10.262, 1.484, 14.002], [6.51, 4.364, 11.135], [1.125, 6.826, 11.254], [2.352, 7.379, 5.478], [8.678, 5.124, 7.371], [3.084, 2.19, 9.669], [9.028, 3.755, 9.509], [1.629, 8.667, 6.198], [7.355, 4.56, 12.512], [7.83, 8.412, 11.992], [2.011, 8.784, 9.315], [6.383, -0.019, 12.023], [1.655, 8.47, 7.825], [7.398, 9.168, 8.287], [4.769, 10.298, 11.937], [9.923, 0.191, 13.054], [5.604, 7.172, 14.626], [3.836, 0.393, 6.056], [2.869, 3.189, 7.286], [4.304, 8.72, 12.064], [0.127, 3.354, 7.59], [3.972, 7.53, 11.009], [7.943, 5.652, 6.007], [7.91, 9.407, 5.187], [0.889, 8.054, 10.227], [6.96, 10.434, 7.367], [3.505, 8.224, 9.622], [5.672, 6.67, 7.651], [6.789, 10.482, 5.746], [5.194, 10.15, 5.506], [2.083, 10.383, 9.46], [4.053, 0.586, 13.167], [5.534, 3.272, 6.412], [7.737, 9.924, 11.347], [0.074, 8.82, 5.71], [6.182, 8.06, 8.346], [6.534, 6.389, 6.32], [7.602, 4.289, 5.135], [2.514, 9.981, 5.804], [3.943, 3.288, 6.057], [4.487, 0.245, 10.395], [9.007, 8.393, 5.913], [4.211, 6.307, 14.92], [3.984, 0.674, 7.662], [2.973, 6.073, 6.225], [8.116, 2.613, 7.038], [3.692, 1.853, 5.302], [0.76, 7.345, 12.735], [1.753, 4.322, 9.333], [9.042, 3.619, 7.886], [3.614, 4.779, 5.403], [7.008, 1.477, 5.102], [5.327, 6.657, 10.844], [8.846, 6.849, 5.36], [2.72, 6.539, 11.3], [6.683, 3.87, 13.758], [8.65, 8.45, 7.511], [5.913, 5.393, 8.619], [3.458, 0.735, 9.225], [8.984, 0.393, 11.733], [9.266, 4.912, 10.63], [2.703, 3.56, 10.42], [5.47, 5.15, 10.185], [8.397, 6.231, 10.353], [4.1, 4.384, 10.352], [7.038, 2.917, 5.872], [7.72, 9.724, 9.753], [1.665, 5.462, 6.976], [2.06, 3.248, 11.84], [0.646, 5.278, 21.827], [9.009, 9.6, 13.915], [3.384, 3.562, 17.104], [8.286, 7.019, 19.819], [5.566, 0.024, 20.014], [4.439, 5.114, 18.168], [8.331, 1.767, 21.773], [1.728, 8.863, 17.903], [0.641, 1.778, 21.832], [5.412, 8.524, 16.402], [2.548, 6.997, 17.816], [7.658, 7.862, 14.096], [0.358, 4.959, 16.384], [0.639, 8.78, 21.834], [7.038, 3.518, 21.4], [8.159, 7.174, 17.659], [0.639, 6.91, 16.993], [9.436, 8.789, 18.172], [6.93, 8.996, 17.705], [7.014, 1.722, 17.365], [8.286, 3.516, 19.815], [8.33, 8.764, 21.779], [5.565, 3.523, 20.01], [1.788, 7.029, 21.405], [0.316, 0.026, 20.016], [3.048, -0.055, 17.597], [3.036, 7.035, 19.818], [3.805, 1.804, 18.071], [1.342, 0.296, 16.469], [8.286, 0.015, 19.82], [5.565, 7.027, 20.012], [9.547, 1.747, 18.138], [6.276, 2.739, 15.31], [0.314, 7.028, 20.018], [4.45, 1.774, 20.3], [7.037, 7.019, 21.403], [6.319, 6.683, 17.134], [7.373, 1.313, 14.721], [1.786, 0.028, 21.408], [8.335, 5.263, 21.774], [9.702, 1.773, 20.302], [4.16, 10.141, 15.895], [5.889, 1.772, 21.827], [3.082, 8.78, 21.778], [4.37, 2.189, 15.396], [8.78, 7.44, 15.731], [8.212, 3.393, 17.755], [0.275, 8.875, 16.451], [10.495, 1.722, 15.96], [2.015, 5.03, 17.596], [9.387, 3.469, 16.119], [8.067, 0.112, 17.799], [3.037, 3.526, 19.814], [3.087, 5.278, 21.769], [3.084, 1.782, 21.776], [9.704, 5.272, 20.301], [8.877, 4.16, 12.063], [6.798, 9.342, 15.094], [6.64, 4.14, 16.831], [9.7, 8.775, 20.305], [7.035, 0.018, 21.405], [1.521, 3.066, 16.261], [5.893, 5.272, 21.824], [4.454, 5.275, 20.296], [9.184, 5.302, 18.031], [0.316, 3.523, 20.016], [3.03, 6.326, 13.901], [4.252, 8.817, 18.171], [1.791, 3.526, 21.403], [4.449, 8.776, 20.303], [5.888, 8.772, 21.831], [3.036, 0.032, 19.821], [1.03, 8.731, 13.375], [0.876, 10.086, 12.712], [1.236, 8.294, 14.828], [5.569, 5.302, 17.042], [7.493, 6.18, 12.84], [0.771, 4.221, 12.828], [7.765, 6.97, 11.472], [4.523, 4.884, 15.695], [2.247, 1.442, 12.477], [9.217, -0.021, 16.16], [4.186, 0.758, 14.743], [3.711, 7.248, 16.216], [0.68, 5.406, 14.572], [7.979, -0.06, 14.895], [1.499, 6.686, 14.104]]}, "run_times": ["melt and quench of 2 cells with the learned potential PET-MAD, 64 runs (159 atoms): 2,230 to 5,603 s each on 4 vCPUs (AMD EPYC, Intel Xeon).", "r²SCAN relaxation, 128 runs (159 atoms): 107 to 1,411 s each on 16 vCPUs (AMD EPYC, Intel Xeon).", "HSE06 single point, 4 runs (159 atoms): 487 to 757 s each on 16 vCPUs (AMD EPYC, Intel Xeon)."]}